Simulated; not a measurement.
{"formula": "Cs2HfCl6", "space_group": "Fm-3m", "property": "refractive index and optical absorption", "method": {"name": "r²SCAN+rVV10 by independent particles, moved to HSE06's gap, without excitons, local fields, phonons or spin–orbit coupling", "program": "dft", "known_error": "In our tests on 54 crystals with direct gaps over 1.2 eV, it missed the refractive index measured below the gap by 3% on average, while Abbe numbers were about a quarter too high, and absorption near the edge was often only half the measured."}, "notes": ["The onsets rest on HSE06's gap, which is too narrow in such halides, and leave out excitons, which lower a real edge and so take back part of that error. In our tests on five, that gap lay from 1.5 eV under the measured edge of absorption to 0.3 above it.", "The remaining notes are on the crystal's structure and ground state.", "The gap of a halide in r²SCAN+rVV10 is typically 25 to 35% too narrow, by our tests."], "caution": "Some of these results are doubtful; see the notes after them.", "structure": {"cell": {"a": 10.289}, "sites": [["Cs", "8c", 0.25, 0.25, 0.25], ["Hf", "4a", 0, 0, 0], ["Cl", "24e", 0.2385, 0, 0]], "relaxed_in": "r²SCAN+rVV10", "starting_structure": "a calculated one from the Materials Project"}, "values": {"refractive_index_at_long_wavelengths": 1.76, "electronic_permittivity": 3.1, "refractive_index_at_589_nm": 1.79, "abbe_number": 36, "onset_of_direct_absorption_at_1_per_μm_eV": 5.66, "onset_above_band_gap_eV": 0.13, "onset_of_direct_absorption_at_10_per_μm_eV": 5.77, "direct_absorption_at_589_nm_per_μm": 0, "efficiency_of_an_ideal_solar_cell_0.5_μm_thick_by_direct_absorption_percent": 0.0}, "ground_state": {"method": "r²SCAN+rVV10", "program": "dft", "energy_above_hull_meV_per_atom": 0, "magnetic_order": "none"}, "notes_on_the_results": {"notes": ["Every transition is moved up by 0.93 eV, which makes the least direct gap 5.54 eV, as in HSE06. That is also its band gap, to within 0.02 eV.", "The transition across r²SCAN+rVV10's least direct gap, at Γ, is forbidden or nearly so: its Kane energy 2|p|²/m is under 0.01 eV. The first transition at that point whose mean Kane energy is 1 eV or more lies 0.18 eV higher.", "Up to 13 eV, the mean ε₂, smoothed by 0.1 eV, has peaks of 3.8 at 6.0 eV, 4.6 at 6.4 eV, 4.9 at 9.7 eV and 3.5 at 11.3 eV.", "Spin–orbit coupling, which is left out, narrows the least direct gap by 0.09 eV, and may move the onsets by as much."]}, "run_times": {"this_property": ["HSE06 single point with band energies (9 atoms, 3×3×3 k-mesh, bands at 3 k-points): 12 s on 16 vCPUs (Intel Xeon).", "r²SCAN+rVV10 single point with independent-particle optics (9 atoms, 4×4×4 k-mesh, 97 bands, k·p interpolation between the k-points): 24 s on 4 vCPUs (Intel Xeon).", "r²SCAN+rVV10 single point with independent-particle optics (9 atoms, 4×4×4 k-mesh, 1 k-point for the optics, 32 empty bands): 17 s on 4 vCPUs (Intel Xeon).", "Together these used 5.9 vCPU-minutes."]}}